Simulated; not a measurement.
{"formula": "Be4B", "space_group": "P4/nmm", "property": "Bader charges", "method": {"name": "r²SCAN, with Bader's analysis of the density", "program": "our DFT code", "known_error": "In our tests on over 100 crystals, our DFT code's and VASP's mean charges of an element differed by 0.01 e in the median, and by about 0.3 e at most, in perchlorates, where our DFT code's match a calculation with all the electrons."}, "notes": ["Sites are numbered by element in the order of the structure's list, and are given only where an element's atoms differ by 0.05 e or more.", "A Bader charge is not an oxidation state: in a salt it's usually smaller, and in an alloy it also counts how the atoms share the space.", "Our own script averages the atoms' charges, and gives any maximum of the density on a bond between two like atoms of a non-metal or metalloid to those atoms.", "Electrons between the atoms, as in an electride, count as an atom's unless the density has a maximum there."], "values": {"mean_charges_e": {"Be": 1.23, "B": -4.92}, "charges_of_unlike_sites_e": {"Be1": 1.61, "Be2": 0.28, "Be3": 1.52}, "mean_basin_volumes_Å3": {"Be": 3.4, "B": 25.8}}, "structure": {"origin_choice": 2, "cell": {"a": 3.349, "c": 6.998}, "sites": [["Be", "2a", 0.75, 0.25, 0], ["Be", "2c", 0.25, 0.25, 0.4809], ["Be", "4f", 0.75, 0.25, 0.3051], ["B", "2c", 0.25, 0.25, 0.1693]], "relaxed_in": "r²SCAN", "starting_structure": "a measured one from the Crystallography Open Database"}, "ground_state": {"method": "r²SCAN", "program": "our DFT code", "energy_above_hull_meV_per_atom": 16, "magnetic_order": "none"}, "run_times": {"this_property": ["Our DFT code, r²SCAN single point with Bader charges (10 atoms, 1,152 k-points): 27 s on 4 vCPUs (AMD EPYC)."]}}